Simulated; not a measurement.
{"fragment": "SiF(CH3)2", "formula": "SiC2H6F", "face": "Pt(111)", "about": "Part of a network of reactions for the thermal atomic layer deposition of Pt on itself. The slab was cut from the crystal at rev-vdW-DF2's lattice (a = 3.954 Å), and is 6.8 Å thick, with its lowest 50% of atoms held. In rev-vdW-DF2's tests of this slab with Cl, CO and an adatom, a finer k-mesh than the energies' moved an energy of adsorption by up to 0.02 eV (1.5%), a wider cell (where the site was the same) by 0.03 eV (1.7%), and more held layers by 0.04 eV (2.7%), where the percentages are of those energies' mean size.", "method": "Plane-wave PAW DFT. rev-vdW-DF2 made the structures and vibrations, from starts that learned potentials proposed, and r²SCAN+rVV10, optB88-vdW and RPBE are single points on those structures. optB88-vdW is close kin to rev-vdW-DF2, so their agreement shows little, and RPBE has no dispersion, so it binds large fragments too weakly. A star marks what is adsorbed. Each fragment is alone in its cell on a clean face, where a film that grows is crowded and rough. Energies are electronic, with no zero-point energy unless they say so. The slab is Pt76, with its lowest 38 atoms held, in a cell of 1.29 nm² by 25 Å, with a dipole correction. Its k-mesh is 2×2 shifted for structures and 3×3 shifted for energies, which are extrapolated from a Gaussian smearing of 0.2 eV. Each energy had a search for lower electronic states. rev-vdW-DF2's also tested for a magnet, and the other methods have spin only where it found one. Free molecules and solids were relaxed in rev-vdW-DF2 too, in cells and meshes of their own, and each method has one cutoff for them and the slab. Atoms count as bonded within 1.22 times the sum of their covalent radii plus 0.1 Å, and hollows of different stacking aren't told apart. Wavenumbers are with the slab held still, so by the reduced mass the stretch of a bond to one of its atoms is too low, by up to about half where that atom is much the lighter.", "search": "The learned potential PET-MAD relaxed 112 starts, which were made by docking it at random sites. It then tried 64 changes to the lowest. Another learned potential relaxed 144 more starts. DFT relaxed 3 of the proposed structures.", "known_errors": ["Against 9 binding energies of H, O and small molecules on Ru, Rh and Ir, derived from measurements, the mean absolute error was 0.33 eV (29% of the mean size) in rev-vdW-DF2, 0.49 (43%) in r²SCAN+rVV10, 0.33 (29%) in optB88-vdW and 0.29 (25%) in RPBE. In rev-vdW-DF2, all of them were too strong. RPBE's error is mostly that of NH₃ and two alkanes, which it binds too weakly or not at all. In rev-vdW-DF2, 7 differences between them of over 0.2 eV (0.61 on average) were 25% off, and 100% had the right sign. So rev-vdW-DF2 missed our pass mark (0.2 eV and 25%, with differences under 50% off and 85% right in sign). Trends between faces are barely tested. No measured case had a halogen, a precursor or a large ligand, or was on Mo or a compound.", "A random 75 early fragments were searched again, about three times as hard and from another seed. In rev-vdW-DF2 that found a state over 0.1 eV lower (3% of a mean formation energy) in 6 of them, by at most 0.8 eV. The larger ones among them had had about 50 to 65 starts on PET-MAD, where later ones have 112."], "formation_energy_eV": {"reaction": "2 CH4(g) + SiH4(g) + HF(g) → SiF(CH3)2* + 3.5 H2(g)", "rev-vdW-DF2": -2.37, "r²SCAN+rVV10": -2.67, "optB88-vdW": -2.5, "RPBE": -1.19, "range": "1.48 eV, 68% of their mean size (0.30 eV without RPBE)", "signs": "agree"}, "in_rev-vdW-DF2": {"bonded": "Si to 1 Pt", "bonds_to_the_slab_Å": {"Si5–Pt(s)": [2.34]}, "own_bonds_Å": {"C1–Si5": 1.87, "Si5–C6": 1.87, "Si5–F10": 1.63}, "bader_charge_e": 0.59, "bader_charges_e": {"C1": -0.72, "Si5": 2.74, "C6": -0.72, "F10": -0.86}, "work_function_eV": {"clean": 5.95, "with_it": 5.62}, "d_band_centre_of_the_bonded_atoms_when_clean_eV": -2.18, "largest_move_of_a_slab_atom_Å": 0.19, "wavenumbers_cm-1": "16 37 43 150 153 173 176 189 206 257 333 626 662 711 752 756 796 843 1221 1228 1377 1379 1385 1393 2919 2920 2998 3000 3006 3007", "structure_Å": "C1 0.00 0.00 3.25; H2 0.36 1.01 3.00; H3 -0.01 -0.11 4.35; H4 -1.03 -0.09 2.89; Si5 1.12 -1.31 2.53; C6 2.84 -1.24 3.25; H7 2.77 -1.32 4.35; H8 3.48 -2.05 2.88; H9 3.33 -0.28 3.00; F10 0.49 -2.74 2.99; Pt(s) 1.14 -1.25 0.19"}, "run_times": ["a search for a fragment's poses with the learned potential PET-MAD (86 atoms): 792 s on 16 vCPUs (Intel Xeon).", "relaxations with a learned potential, and not DFT (86 atoms): 18 s on one shared H100.", "rev-vdW-DF2 relaxation of a slab, 4 runs (76 to 86 atoms): 85 to 313 s each on 16 vCPUs (AMD EPYC, Intel Xeon).", "rev-vdW-DF2 single point on a slab, with a search for lower electronic states, 3 runs (76 to 86 atoms): 26 to 862 s each on 16 vCPUs (AMD EPYC, Intel Xeon).", "r²SCAN+rVV10 single point on a slab, with a search for lower electronic states, 2 runs (76 to 86 atoms): 201 to 246 s each on 16 vCPUs (AMD EPYC).", "optB88-vdW single point on a slab, with a search for lower electronic states, 2 runs (76 to 86 atoms): 106 to 112 s each on 16 vCPUs (AMD EPYC).", "RPBE single point on a slab, with a search for lower electronic states, 2 runs (76 to 86 atoms): 62 to 88 s each on 16 vCPUs (AMD EPYC, Intel Xeon).", "rev-vdW-DF2 force constants of an adsorbate by finite differences in the DFT code, 2 runs (86 atoms): 680 to 1,026 s each on 16 vCPUs (AMD EPYC)."]}